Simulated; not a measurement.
{"material": "amorphous SiO₂/largely crystalline HfO₂ with an oxide layer of Sn, at 10.9×10¹⁴ cations/cm²", "family": "thinner and thicker dipole layers between amorphous silica and largely crystalline hafnia", "design": {"dopant": "Sn", "codopant": null, "share": 50, "cations": 12}, "added_cations_1e14_per_cm2": {"Sn": 10.88}, "method": "Learned potentials made this structure. NEP89 quenched the two films, and PET-MAD relaxed them, and then, with every mass set to 25 u, melted the middle of the stack at 5000 K, held it at 3200 K for 4.5 ps, cooled it to 1400 K in 9 ps and then to 100 K, and relaxed it. r²SCAN at 500 eV (PAW, Γ point, dipole correction) then relaxed it for up to 12 steps, towards 0.12 eV/Å. Atoms tagged 0 stayed where the potentials put them, and those tagged 2 moved as one body. The undoped stacks' and crystalline oxides' values were calculated beforehand in the DFT code, with the same PAW files. A threshold shift is the vacuum step of a blank, which is the same stack with a layer of HfO₂, less this stack's. The blank's layer has as many cations as this one. What HSE06 adds to the blank is taken from a blank with eight. No cell was tested for whether bonds still join the silica to the hafnia.", "check_against_measurements": "At this dose the method failed its check. With La, Al and Y, mean shifts from the blank were 0.37 V off, where predicting no shift gives 0.29, though the three came out in the measured order. From the stack with no layer, which wasn't the check's zero, they were 0.20 V off. The measured values were interpolated or scaled from other doses, and the other elements and quantities are unchecked at this one. No measured shift was compared for Sn.", "limits": "There is no silicon channel, gate metal or fixed charge, and the layer was put at the interface by hand. The potentials have no explicit long-range electrostatics. PET-MAD's energies favour large dipoles more than r²SCAN's do, so it probably exaggerates differences between layers. The slab's free faces can set its gap. The melt's height is fixed by an assumed volume for each oxide, which the added thickness mostly repeats.", "note": "This is one small glass. Its step scatters from glass to glass by 0.6 to 1.2 V, depending on the layer, so only the mean of many is a prediction. A state's shares are as the DFT code divides it among the atoms, and another division would give other shares.", "zero_of_the_shifts": "The blank only adds HfO₂ to HfO₂, which should shift nothing, yet its vacuum step lies 0.41 ± 0.05 V from that of the stack with no layer, for an unknown cause. So the zero of these shifts is unsure by about that much, and those from the blank were mostly more negative than the measured ones.", "threshold_shift_of_all_cells_V": {"mean": 0.073, "standard_error": 0.07, "cells": 122, "mean_from_the_stack_with_no_layer": 0.473}, "r2SCAN": {"vacuum_step_hafnia_less_silica_eV": -1.408, "slab_gap_eV": 2.554, "highest_filled_state_shares": {"O": 0.95, "Si": 0.0, "Hf": 0.04, "Sn": 0.0}, "lowest_empty_state_shares": {"O": 0.61, "Si": 0.01, "Hf": 0.03, "Sn": 0.35}, "threshold_shift_V": -0.431, "largest_force_left_eV_per_angstrom": 0.073, "dopants": {"Sn": {"effective_coordination_number": 4.9, "oxygen_bond_angstrom": 2.025, "share_of_its_oxygens_on_Si": 0.11, "share_of_its_oxygens_on_Hf": 0.62}}, "Si_O_Si_bridges": 46, "oxygens_on_one_Si": 4, "O_O_bonds": 0}, "structure_from_the_learned_potentials": {"cell_angstrom": [10.5, 10.5, 31.0], "elements": "O O O O O Si Si O O O O O O O Si O O Si O O O Si Si Si Si O O Si O O O Si O Si O O O O O O O Si O O O Si O Si O O Si Si O O Si O Si O O Si Si O O O Si O Si O O Si O Si O O O O Hf Hf O Hf Hf O O O O O O O O Hf O O Hf Hf O Hf O Hf Hf O O O Hf O Hf Hf O Hf O Hf O O O O Hf O Hf Hf O Hf O Hf O Hf O O O O O O O O O O O O O O O Hf Hf Hf O O Sn Sn O O O O Sn Sn Sn O Sn O O O Sn O O Sn O O O Sn O O O O O O O O O O Sn O Sn Sn", "tags": "000100001100000111100001011101001111100100100110101111101101001110011110211212212211111222212122211111211222112122121222111211122212112221212112111111111111111111111111111111111111", "positions_angstrom": [[8.595, 2.858, 5.347], [7.49, 2.323, 7.658], [4.572, 2.184, 7.942], [4.531, 6.31, 12.148], [8.938, 7.068, 8.599], [7.246, 3.088, 6.248], [4.482, 1.883, 6.353], [7.182, 4.684, 6.531], [9.992, 6.663, 18.124], [4.808, 0.126, 9.562], [0.291, 10.341, 8.012], [3.583, 8.041, 5.895], [9.866, 8.601, 6.306], [5.073, 6.066, 6.46], [10.054, 2.414, 5.95], [10.035, 4.733, 11.725], [1.599, 9.564, 16.355], [4.668, 1.736, 9.525], [3.264, 2.176, 10.24], [5.875, 2.416, 5.669], [7.478, 7.368, 6.497], [3.532, 6.531, 6.5], [8.811, 2.454, 8.58], [4.672, 7.935, 11.876], [6.568, 6.095, 7.034], [8.571, 4.155, 9.045], [2.43, 9.831, 10.501], [2.778, 2.318, 11.783], [2.935, 6.519, 8.02], [3.438, 4.984, 10.078], [10.207, 0.818, 5.612], [3.209, 9.513, 6.483], [3.482, 3.712, 12.371], [10.09, 8.898, 11.867], [0.882, 9.645, 12.558], [1.19, 2.563, 11.995], [9.013, 1.194, 9.533], [2.65, 5.409, 5.686], [6.499, 6.269, 8.655], [5.881, 2.256, 10.49], [4.184, 0.282, 6.108], [2.167, 3.931, 6.227], [0.972, 5.748, 9.719], [8.343, 9.506, 8.124], [10.048, 2.59, 7.56], [8.024, 5.754, 9.251], [7.748, 6.763, 16.165], [9.527, 10.202, 9.022], [7.855, 5.828, 10.857], [0.786, 3.398, 5.523], [3.41, 5.21, 11.695], [2.435, 9.904, 12.13], [9.911, 9.435, 10.352], [4.411, 8.154, 10.268], [0.576, 5.916, 11.304], [2.064, 4.099, 7.861], [3.705, 9.446, 9.579], [3.47, 8.752, 12.652], [1.741, 9.798, 5.888], [8.411, 4.773, 11.983], [8.673, 8.107, 7.33], [3.147, 9.31, 8.085], [10.394, 7.314, 11.709], [7.832, 3.255, 11.831], [7.174, 9.598, 13.003], [3.262, 2.797, 5.822], [2.335, 5.307, 8.932], [6.93, 9.536, 14.61], [7.015, 0.603, 12.333], [6.621, 2.157, 11.972], [8.709, 9.127, 12.671], [0.245, 10.005, 6.422], [3.96, 2.743, 25.586], [7.832, 2.88, 21.48], [6.92, 3.784, 15.681], [1.518, 2.742, 25.647], [8.941, 1.071, 21.517], [2.668, 4.491, 25.221], [9.168, 7.991, 23.632], [6.415, 9.612, 20.319], [0.079, 6.241, 24.122], [9.209, 9.746, 25.582], [5.046, 6.295, 22.012], [2.538, 6.304, 21.264], [1.758, 2.053, 15.055], [5.223, 7.937, 20.103], [10.33, 2.758, 21.94], [9.208, 2.746, 25.585], [6.767, 2.744, 25.639], [2.667, 0.991, 25.22], [6.448, 0.994, 23.821], [7.836, 6.227, 21.844], [7.914, 4.493, 25.214], [3.715, 4.65, 21.461], [1.518, 9.74, 25.645], [0.081, 2.743, 24.116], [9.17, 1.0, 23.629], [1.092, 2.673, 19.949], [3.636, 0.94, 21.528], [7.844, 9.741, 21.744], [1.845, 7.185, 17.505], [0.276, 7.802, 20.349], [2.667, 7.99, 25.222], [5.085, 9.768, 21.945], [1.369, 6.349, 19.373], [5.329, 6.244, 24.112], [6.444, 4.494, 23.822], [7.914, 7.992, 25.214], [0.484, 4.831, 14.428], [1.62, 1.161, 16.747], [3.92, 0.994, 23.635], [2.079, 0.86, 20.206], [6.768, 6.244, 25.638], [3.961, 9.746, 25.592], [9.084, 7.921, 21.534], [3.919, 7.997, 23.635], [3.733, 7.989, 21.481], [7.917, 0.994, 25.212], [1.196, 0.992, 23.831], [0.083, 9.741, 24.116], [10.283, 6.2, 22.095], [9.249, 4.595, 21.453], [2.645, 2.976, 21.272], [5.33, 2.743, 24.113], [3.444, 0.223, 17.688], [7.754, 7.965, 19.919], [4.828, 8.08, 16.505], [1.194, 4.494, 23.835], [1.52, 6.241, 25.653], [3.963, 6.244, 25.589], [10.314, 9.889, 21.847], [6.768, 9.744, 25.64], [2.571, 9.606, 21.868], [6.196, 5.939, 18.248], [9.165, 4.499, 23.63], [3.916, 4.497, 23.632], [9.209, 6.243, 25.594], [0.356, 4.622, 19.971], [1.196, 7.988, 23.833], [8.908, 0.392, 18.198], [5.329, 9.744, 24.116], [6.468, 6.306, 20.405], [5.036, 2.583, 21.991], [6.445, 7.994, 23.823], [8.528, 2.649, 15.942], [4.662, 4.67, 17.932], [7.474, 1.424, 17.127], [8.129, 5.406, 13.442], [8.097, 4.929, 19.683], [9.98, 1.394, 19.771], [6.802, 8.582, 16.353], [0.072, 8.27, 16.933], [8.245, 5.706, 17.843], [1.968, 5.811, 12.112], [5.34, 0.986, 17.603], [10.265, 7.558, 15.126], [4.836, 1.368, 15.748], [5.53, 2.864, 18.383], [3.202, 8.717, 17.44], [9.233, 4.487, 16.565], [5.396, 4.492, 20.301], [1.176, 9.603, 20.312], [5.648, 2.66, 13.149], [4.12, 4.34, 16.072], [8.684, 9.211, 17.023], [0.562, 3.006, 13.805], [7.567, 0.875, 19.828], [0.166, 9.74, 18.518], [3.148, 5.118, 19.126], [6.108, 8.551, 12.304], [5.036, 0.866, 19.96], [3.051, 0.878, 12.534], [2.73, 8.417, 19.522], [6.326, 9.776, 18.073], [9.27, 2.286, 14.176], [1.766, 2.571, 18.121], [6.233, 2.603, 20.332], [10.037, 1.456, 16.877], [9.358, 5.856, 14.909], [5.245, 3.106, 14.984]]}, "structure_after_r2SCAN": {"cell_angstrom": [10.5, 10.5, 31.0], "elements": "O O O O O Si Si O O O O O O O Si O O Si O O O Si Si Si Si O O Si O O O Si O Si O O O O O O O Si O O O Si O Si O O Si Si O O Si O Si O O Si Si O O O Si O Si O O Si O Si O O O O Hf Hf O Hf Hf O O O O O O O O Hf O O Hf Hf O Hf O Hf Hf O O O Hf O Hf Hf O Hf O Hf O O O O Hf O Hf Hf O Hf O Hf O Hf O O O O O O O O O O O O O O O Hf Hf Hf O O Sn Sn O O O O Sn Sn Sn O Sn O O O Sn O O Sn O O O Sn O O O O O O O O O O Sn O Sn Sn", "tags": "000100001100000111100001011101001111100100100110101111101101001110011110211212212211111222212122211111211222112122121222111211122212112221212112111111111111111111111111111111111111", "positions_angstrom": [[8.595, 2.858, 5.347], [7.49, 2.323, 7.658], [4.572, 2.184, 7.942], [4.565, 6.333, 12.142], [8.938, 7.068, 8.599], [7.246, 3.088, 6.248], [4.482, 1.883, 6.353], [7.182, 4.684, 6.531], [10.04, 6.818, 17.696], [4.858, 0.1, 9.546], [0.291, 10.341, 8.012], [3.583, 8.041, 5.895], [9.866, 8.601, 6.306], [5.073, 6.066, 6.46], [10.054, 2.414, 5.95], [10.074, 4.719, 11.692], [1.68, 9.704, 15.905], [4.777, 1.711, 9.478], [3.48, 2.217, 10.315], [5.875, 2.416, 5.669], [7.478, 7.368, 6.497], [3.532, 6.531, 6.5], [8.811, 2.454, 8.58], [4.694, 7.955, 11.844], [6.568, 6.095, 7.034], [8.583, 4.162, 9.029], [2.47, 9.879, 10.499], [2.901, 2.337, 11.807], [2.935, 6.519, 8.02], [3.423, 4.957, 10.103], [10.207, 0.818, 5.612], [3.209, 9.513, 6.483], [3.591, 3.766, 12.503], [10.128, 8.891, 11.852], [0.911, 9.649, 12.538], [1.334, 2.711, 11.817], [9.021, 1.194, 9.533], [2.65, 5.409, 5.686], [6.499, 6.269, 8.655], [6.094, 2.237, 10.251], [4.184, 0.282, 6.108], [2.167, 3.931, 6.227], [0.98, 5.775, 9.702], [8.343, 9.506, 8.124], [10.048, 2.59, 7.56], [8.036, 5.754, 9.212], [7.778, 6.966, 15.854], [9.527, 10.202, 9.022], [7.896, 5.867, 10.813], [0.786, 3.398, 5.523], [3.444, 5.238, 11.707], [2.462, 9.923, 12.126], [9.933, 9.428, 10.343], [4.39, 8.14, 10.246], [0.608, 5.924, 11.28], [2.064, 4.099, 7.861], [3.721, 9.454, 9.564], [3.509, 8.775, 12.636], [1.741, 9.798, 5.888], [8.434, 4.784, 11.896], [8.673, 8.107, 7.33], [3.147, 9.31, 8.085], [10.425, 7.306, 11.701], [7.868, 3.286, 11.699], [7.225, 9.641, 12.837], [3.262, 2.797, 5.822], [2.335, 5.307, 8.932], [6.9, 9.781, 14.417], [7.204, 0.57, 12.039], [6.741, 2.111, 11.755], [8.74, 9.073, 12.648], [0.245, 10.005, 6.422], [4.001, 2.965, 25.174], [7.88, 3.089, 21.095], [6.751, 3.86, 15.276], [1.559, 2.964, 25.235], [8.993, 1.293, 21.111], [2.708, 4.714, 24.809], [9.209, 8.214, 23.221], [6.442, 9.822, 19.905], [0.12, 6.463, 23.711], [9.249, 9.969, 25.171], [5.074, 6.525, 21.611], [2.565, 6.514, 20.876], [1.763, 2.2, 14.731], [5.252, 8.15, 19.7], [10.385, 2.969, 21.533], [9.249, 2.968, 25.173], [6.807, 2.966, 25.228], [2.708, 1.214, 24.808], [6.488, 1.216, 23.41], [7.877, 6.444, 21.441], [7.954, 4.715, 24.802], [3.75, 4.868, 21.066], [1.559, 9.962, 25.234], [0.122, 2.966, 23.705], [9.211, 1.222, 23.217], [1.151, 2.882, 19.543], [3.688, 1.156, 21.127], [7.905, 9.944, 21.293], [1.883, 7.347, 17.116], [0.266, 8.04, 19.88], [2.708, 8.212, 24.811], [5.134, 9.999, 21.527], [1.412, 6.545, 18.986], [5.37, 6.466, 23.701], [6.484, 4.716, 23.411], [7.955, 8.215, 24.803], [0.531, 4.968, 14.312], [1.633, 1.292, 16.413], [3.961, 1.216, 23.223], [2.113, 1.072, 19.839], [6.808, 6.466, 25.226], [4.001, 9.968, 25.18], [9.116, 8.127, 21.114], [3.96, 8.22, 23.224], [3.761, 8.196, 21.078], [7.958, 1.216, 24.8], [1.236, 1.215, 23.419], [0.124, 9.963, 23.704], [10.334, 6.425, 21.666], [9.304, 4.802, 21.06], [2.711, 3.187, 20.859], [5.37, 2.966, 23.702], [3.454, 0.33, 17.386], [7.784, 8.144, 19.486], [4.872, 8.191, 16.174], [1.234, 4.716, 23.423], [1.561, 6.463, 25.241], [4.004, 6.466, 25.177], [10.372, 10.109, 21.44], [6.809, 9.966, 25.229], [2.62, 9.816, 21.46], [6.21, 6.119, 17.88], [9.206, 4.722, 23.218], [3.957, 4.72, 23.221], [9.249, 6.465, 25.182], [0.399, 4.822, 19.574], [1.236, 8.21, 23.422], [8.959, 0.625, 17.798], [5.37, 9.967, 23.705], [6.484, 6.509, 20.029], [5.097, 2.763, 21.586], [6.486, 8.217, 23.412], [8.408, 2.827, 15.545], [4.669, 4.889, 17.472], [7.432, 1.561, 16.739], [8.14, 5.423, 13.339], [8.113, 5.085, 19.322], [10.028, 1.612, 19.362], [6.823, 8.749, 16.098], [0.133, 8.472, 16.559], [8.26, 5.922, 17.535], [1.99, 5.802, 12.102], [5.303, 1.206, 17.258], [10.305, 7.738, 14.768], [4.54, 1.698, 15.519], [5.539, 3.109, 17.998], [3.236, 8.86, 17.041], [9.099, 4.618, 16.261], [5.451, 4.694, 19.968], [1.226, 9.812, 19.905], [5.663, 2.425, 12.895], [4.081, 4.676, 15.619], [8.736, 9.39, 16.727], [0.548, 3.196, 13.554], [7.601, 1.117, 19.432], [0.308, 10.04, 18.056], [3.209, 5.331, 18.743], [6.145, 8.566, 12.212], [5.075, 1.086, 19.529], [3.059, 0.892, 12.555], [2.742, 8.572, 19.135], [6.303, 9.971, 17.708], [9.26, 2.444, 13.839], [1.852, 2.742, 17.734], [6.285, 2.83, 19.933], [10.021, 1.686, 16.483], [9.416, 6.026, 14.69], [5.045, 3.303, 14.528]]}, "run_times": ["melt and quench of 2 cells with the learned potential PET-MAD, 64 runs (180 atoms): 2,368 to 6,278 s each on 4 vCPUs (AMD EPYC, Intel Xeon).", "r²SCAN relaxation, 126 runs (180 atoms): 95 to 953 s each on 16 vCPUs (AMD EPYC, Intel Xeon).", "HSE06 single point, 4 runs (180 atoms): 495 to 912 s each on 16 vCPUs (AMD EPYC, Intel Xeon)."]}